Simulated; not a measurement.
{"material": "amorphous Hf₄₇La₃₂Zr₂₁ oxide", "family": "amorphous high-κ oxides", "design": {"base": "Hf", "second": "La", "second_percent": 32, "third": "Zr", "third_percent": 21, "fourth": null, "fourth_percent": 0, "nitrogen": 0}, "nominal_atomic_percent": {"Hf": 16.55, "La": 11.27, "O": 64.79, "Zr": 7.39}, "method": "One cell of this glass, which learned potentials quenched from the melt and DFT then relaxed. One cell's values scatter about the glass's. Springs kept the hot anions from pairing. So fast a quench leaves more disorder than a real glass has, and the composition may really crystallise or unmix. VASP then calculated the cells in r²SCAN+rVV10 at one k-point, without spin. A cell counts as relaxed if no force is over 0.15 eV/Å. A learned potential proposes how the ions follow a strain or a field, and directions in which it slides are pinned. That can leave one cell's modulus a fifth too high. The moduli are Voigt's averages, an upper bound. Neighbours are counted within 1.32 times the cation's usual distance to its three nearest anions, and their means are over the cations. The mean bond length averages each kind of bond's median. The formation energy is from the elements' crystals and molecules, whose runs had their own cutoff and k-meshes, with no correction. The electrons' responses are plain r²SCAN's. The spectrum is of independent electrons on a finer mesh, with the empty bands raised by HSE06's shift. Tauc's line is fitted where α is 30,000 to 200,000 per cm, and no gap is given where it ends well below the cells' lowest transitions. The index is at 633 nm, from ε∞ in a finite field, with that spectrum's dispersion.", "check_against_measurements": {"summary": "Against measurements on dense films and bulk glasses of oxides and oxynitrides, this method's mean error, and its root-mean-square error in a change, were: density 1% low and 5% (45 cases); Young's modulus 18% low and 21% (29 cases); index 1% high and 3% (34 cases); dielectric constant κ 3% low and 37% (76 cases); Tauc gap 13% low and 23% (31 cases, and 1 with no value). Over amorphous materials of all sorts, they were 1% high and 2% for 50 bond lengths, and 1% high and 13% for 53 coordination numbers. No formation energy or thermal conductivity was compared.", "properties": {"density": {"bar": "met", "least_change_taken_as_resolved": "12%"}, "Young's modulus": {"bar": "missed, with an error in a change of 21% (23% among films), against a bar of 11% and 64% for predicting no change", "least_change_taken_as_resolved": "26%"}, "refractive index": {"bar": "missed, with an error in a change of 4.1% among films, against a bar of 3.5% and 19% for predicting no change", "least_change_taken_as_resolved": "7%"}, "dielectric constant κ": {"bar": "missed, with an error in a change of 37% (45% among films), against a bar of 15% and 90% for predicting no change", "least_change_taken_as_resolved": "57%"}, "Tauc gap": {"bar": "missed, with an error in a change of 23%, against a bar of 9% and 39% for predicting no change", "least_change_taken_as_resolved": "26%"}, "mean bond length": {"bar": "missed, with an error in a change of 2.7% among films, against a bar of 2% and 22% for predicting no change", "least_change_taken_as_resolved": "4%"}, "mean coordination number": {"bar": "missed, with an error in a change of 13% (15% among films), against a bar of 10% and 69% for predicting no change", "least_change_taken_as_resolved": "17%"}}}, "known_limit": "In the comparison with measurements, five of nine films with much La or Zr had a calculated κ of 1.6 to 1.8 times the measured one, though two of LaLuO₃ had a third too little. So a rise in κ that comes from adding either may not be real.", "atoms_in_the_cell": {"Hf": 16, "La": 10, "O": 63, "Zr": 8}, "density_g_per_cm3": 7.543, "youngs_modulus_gpa": 127.149, "mean_coordination": 6.676, "mean_bond_length_angstrom": 2.241, "formation_energy_ev_per_atom": -3.751, "static_dielectric_constant": 22.383, "refractive_index": 2.098, "tauc_gap_ev": 5.4, "bulk_modulus_gpa": 107.97, "shear_modulus_gpa": 48.764, "electronic_dielectric_constant": 4.273, "hse06_gap_between_levels_at_gamma_ev": 5.106, "failures": [], "structure_from_the_learned_potential": {"cubic_cell_side_angstrom": 11.005, "positions_angstrom": {"Hf": [[8.471, 2.559, 1.22], [1.682, 10.874, 5.152], [8.585, 8.069, 8.967], [3.665, 6.462, 7.016], [10.705, 7.945, 3.162], [8.716, 4.874, 3.433], [8.729, 6.482, 0.789], [3.222, 3.009, 4.268], [6.044, 8.181, 1.147], [9.067, 5.844, 6.489], [0.588, 5.699, 9.092], [2.497, 10.297, 8.381], [5.322, 0.25, 6.308], [3.809, 2.497, 0.569], [8.915, 10.417, 0.643], [5.756, 4.797, 1.801]], "La": [[3.335, 7.791, 3.535], [1.975, 10.955, 1.596], [6.725, 8.207, 4.747], [5.886, 4.41, 5.367], [3.682, 6.423, 10.53], [5.659, 0.438, 2.571], [6.104, 0.969, 9.865], [0.995, 4.399, 1.363], [9.016, 10.844, 4.396], [2.825, 3.074, 7.927]], "O": [[7.006, 3.893, 3.337], [1.302, 6.47, 10.945], [4.283, 0.483, 0.636], [1.338, 3.827, 3.675], [5.776, 5.208, 10.722], [0.273, 0.716, 3.698], [9.841, 6.462, 10.111], [8.406, 0.721, 2.318], [7.203, 9.438, 8.808], [3.472, 1.815, 2.737], [2.786, 4.643, 5.837], [4.938, 4.472, 7.517], [5.645, 9.254, 6.523], [7.9, 6.184, 8.193], [6.578, 10.947, 4.714], [1.797, 2.186, 0.593], [9.715, 8.368, 1.276], [10.984, 5.565, 7.17], [10.176, 3.084, 0.362], [10.467, 6.921, 5.062], [1.397, 6.493, 3.33], [4.473, 4.38, 3.443], [4.663, 2.179, 5.462], [5.955, 2.698, 1.159], [6.902, 10.04, 0.889], [1.788, 1.13, 8.896], [2.547, 5.568, 8.495], [7.11, 6.612, 2.212], [10.077, 4.463, 5.014], [7.802, 6.029, 4.921], [7.951, 4.084, 6.731], [2.888, 10.147, 3.764], [9.725, 9.386, 9.964], [7.291, 3.104, 9.161], [10.828, 0.203, 0.528], [4.541, 10.737, 8.569], [1.902, 9.645, 10.27], [4.831, 8.495, 10.594], [0.926, 3.773, 9.515], [9.98, 1.856, 8.545], [6.78, 1.068, 7.434], [4.587, 6.737, 1.725], [9.636, 3.096, 2.908], [0.954, 10.082, 6.991], [7.472, 7.577, 10.71], [0.351, 9.28, 4.679], [5.428, 9.0, 2.931], [3.434, 4.438, 0.962], [1.671, 1.987, 5.498], [3.304, 8.365, 7.932], [5.208, 6.756, 8.423], [8.065, 4.577, 1.165], [2.01, 7.186, 5.905], [10.02, 6.024, 2.359], [8.835, 8.731, 3.708], [8.323, 1.113, 10.764], [0.554, 7.806, 8.647], [4.305, 2.608, 9.659], [9.235, 7.996, 6.992], [1.169, 8.692, 1.829], [3.275, 11.002, 6.433], [4.831, 6.721, 5.324], [9.444, 1.754, 5.744]], "Zr": [[8.391, 2.293, 7.544], [0.19, 1.794, 10.108], [5.313, 8.79, 8.56], [1.033, 5.493, 5.029], [10.868, 2.512, 4.516], [0.308, 8.183, 6.625], [0.43, 8.424, 10.791], [6.419, 4.873, 8.857]]}}, "structure_relaxed_by_dft": {"cubic_cell_side_angstrom": 10.961, "positions_angstrom": {"Hf": [[8.406, 2.551, 1.214], [1.669, 10.841, 5.157], [8.573, 8.083, 8.916], [3.648, 6.397, 6.973], [10.667, 7.909, 3.14], [8.666, 4.859, 3.39], [8.681, 6.46, 0.758], [3.203, 2.995, 4.242], [6.014, 8.171, 1.123], [9.009, 5.852, 6.455], [0.569, 5.665, 9.055], [2.501, 10.246, 8.368], [5.297, 0.25, 6.309], [3.809, 2.471, 0.539], [8.896, 10.363, 0.715], [5.703, 4.788, 1.772]], "La": [[3.301, 7.755, 3.513], [2.008, 10.903, 1.593], [6.687, 8.172, 4.687], [5.867, 4.38, 5.333], [3.659, 6.41, 10.475], [5.636, 0.463, 2.613], [6.118, 0.888, 9.871], [0.98, 4.373, 1.35], [8.978, 10.793, 4.455], [2.792, 3.029, 7.899]], "O": [[6.971, 3.843, 3.304], [1.279, 6.422, 10.905], [4.269, 0.459, 0.618], [1.326, 3.801, 3.65], [5.788, 5.214, 10.677], [0.256, 0.697, 3.719], [9.773, 6.425, 10.034], [8.366, 0.722, 2.338], [7.177, 9.442, 8.757], [3.465, 1.821, 2.694], [2.769, 4.604, 5.815], [4.908, 4.449, 7.47], [5.605, 9.201, 6.482], [7.844, 6.222, 8.154], [6.57, 10.871, 4.721], [1.793, 2.191, 0.583], [9.686, 8.329, 1.258], [10.93, 5.585, 7.126], [10.124, 3.092, 0.36], [10.408, 6.898, 5.019], [1.387, 6.442, 3.303], [4.436, 4.377, 3.438], [4.679, 2.134, 5.379], [5.96, 2.656, 1.13], [6.865, 10.042, 0.863], [1.767, 1.094, 8.907], [2.517, 5.538, 8.463], [7.076, 6.605, 2.199], [10.011, 4.454, 4.997], [7.75, 5.999, 4.886], [7.891, 4.108, 6.774], [2.904, 10.13, 3.79], [9.698, 9.379, 9.936], [7.303, 3.091, 9.195], [10.821, 0.157, 0.571], [4.543, 10.67, 8.53], [1.948, 9.582, 10.263], [4.803, 8.468, 10.536], [0.889, 3.738, 9.459], [9.97, 1.803, 8.472], [6.748, 1.072, 7.418], [4.565, 6.731, 1.718], [9.606, 3.089, 2.878], [0.963, 10.036, 6.976], [7.452, 7.602, 10.657], [0.352, 9.231, 4.67], [5.388, 8.998, 2.897], [3.496, 4.417, 0.955], [1.663, 1.992, 5.487], [3.283, 8.317, 7.893], [5.162, 6.7, 8.409], [8.023, 4.569, 1.17], [2.008, 7.142, 5.865], [9.978, 6.004, 2.326], [8.799, 8.719, 3.64], [8.376, 1.088, 10.718], [0.531, 7.792, 8.628], [4.306, 2.57, 9.585], [9.186, 8.006, 6.928], [1.192, 8.647, 1.85], [3.249, 0.067, 6.463], [4.814, 6.676, 5.294], [9.366, 1.78, 5.725]], "Zr": [[8.352, 2.295, 7.552], [0.151, 1.765, 10.088], [5.304, 8.724, 8.501], [1.013, 5.458, 5.005], [10.8, 2.509, 4.496], [0.308, 8.145, 6.589], [0.438, 8.412, 10.75], [6.413, 4.846, 8.802]]}}, "run_times": ["melt and quench on the learned potential PET-MAD-S 1.6 (with VASP's single points, to correct its pressure), 6 runs (97 to 102 atoms): 8,761 to 9,878 s each on 4 vCPUs (AMD EPYC).", "r²SCAN+rVV10 relaxation in VASP, 6 runs (97 to 102 atoms): 605 to 1,411 s each on 16 vCPUs (AMD EPYC, Intel Xeon).", "r²SCAN response to a field in VASP, 4 runs (97 to 102 atoms): 1,851 to 4,031 s each on 16 vCPUs (AMD EPYC, Intel Xeon).", "r²SCAN+rVV10 force constants in VASP, 4 runs (97 to 102 atoms): 810 to 1,510 s each on 16 vCPUs (AMD EPYC, Intel Xeon).", "r²SCAN+rVV10 elastic constants in VASP, 6 runs (97 to 102 atoms): 799 to 3,942 s each on 16 vCPUs (AMD EPYC, Intel Xeon).", "HSE06 levels in VASP, 4 runs (97 to 102 atoms): 253 to 614 s each on 16 vCPUs (AMD EPYC, Intel Xeon).", "r²SCAN optical spectrum in VASP, 4 runs (97 to 102 atoms): 881 to 1,941 s each on 16 vCPUs (AMD EPYC, Intel Xeon)."]}